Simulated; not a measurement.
{"formula": "FeIr2", "space_group": "I4/mmm", "property": "plasma frequency and Fermi velocity", "method": {"name": "r²SCAN", "program": "The DFT code and BoltzTraP2 26.3.1", "known_error": "In our tests on 28 metals, its plasma frequencies missed the measured ones by 13% in the median and were mostly too high, most of all in the magnets Fe and FeSn, at 1.7 and 2.6 times the measured."}, "notes": ["BoltzTraP2 interpolated the bands from 436 irreducible k-points. The sums over the Fermi surface are at 300 K, without spin–orbit coupling, averaged over magnetic domains. The plasma frequency is Drude's, unscreened. All electrons are taken to have one mean free path λ, which isn't calculated. Correlations that make electrons heavier are left out.", "These are the figures of the magnetic order that is given, and can change much with that order.", "The remaining notes are on the crystal's structure and ground state.", "r²SCAN puts the magnetic metals Cr, Fe and Co too low in energy beside many of their compounds, so one that has been made can seem unstable, most of all where that element is among its competing phases.", "r²SCAN can give a metal moments that are too large, or that the real one lacks, and can choose the wrong order."], "structure": {"cell": {"a": 2.722, "c": 10.957}, "sites": [["Fe", "2a", 0, 0, 0], ["Ir", "4e", 0, 0, 0.3379]], "relaxed_in": "r²SCAN", "starting_structure": "a calculated one from the Alexandria database"}, "values": {"plasma_frequency_eV": 4.88, "rms_fermi_velocity_1e5_m_per_s": 3.82, "resistivity_times_mean_free_path_1e-16_ohm_m2": 8.79, "lowest_plasma_frequency_eV": 4.08, "highest_plasma_frequency_eV": 5.23, "resistivity_times_mean_free_path_along_best_axis_1e-16_ohm_m2": 7.92, "resistivity_times_mean_free_path_along_worst_axis_1e-16_ohm_m2": 11.3}, "ground_state": {"method": "r²SCAN", "program": "dft", "energy_above_hull_meV_per_atom": 70, "magnetic_order": "antiferromagnetic"}, "notes_on_the_results": {"notes": ["The plasma frequency is 5.23 eV in the ab plane and 4.08 along c, with a root mean square of 4.88. On their own k-mesh, these sums have 0.84 states per eV and atom at the Fermi level.", "The resistivity times λ is 7.92 × 10⁻¹⁶ Ω m² in the ab plane and 11.3 along c, with a harmonic mean of 8.79.", "The remaining notes are on the crystal's structure and ground state.", "Another structure of this formula, one from Alexandria in space group C2/m, lies 20 meV per atom below the crystal."]}, "run_times": {"this_property": ["r²SCAN single point with band energies, 3 runs (6 atoms, 1,050 k-points, spin-polarised): from 11 s (bands at 156 k-points) to 18 s (bands at 320 k-points) on 16 vCPUs (AMD EPYC), summing to 43 s.", "BoltzTraP2, band interpolation and Boltzmann transport, 2 runs (6 atoms, 16 bands): 7 s (156 irreducible k-points) and 10 s (436 irreducible k-points) on 4 vCPUs (AMD EPYC).", "Together these used 13 vCPU-minutes."]}}